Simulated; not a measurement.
{"formula": "Cu2WO4", "space_group": "P-1", "property": "infrared spectrum", "method": {"name": "r²SCAN, from the harmonic vibrations at Γ and the Born charges", "program": "dft", "known_error": "In our tests of r²SCAN on 200 measured infrared and Raman lines of 41 crystals, half of the frequencies were within 1.6% and nine in ten within 7%, soft ones worst, but no intensity was compared with a measurement."}, "notes": ["By symmetry, the optical modes are 39Ag, seen in Raman spectra alone; and 42Au, seen in infrared spectra alone.", "Only a few kinds of bond are examined in naming a mode's motion, so it may also stretch others.", "The lines are at their harmonic, transverse frequencies. Stability away from Γ wasn't calculated. Intensities are areas, averaged over directions and for a mole of the formula as it's written. A relative one has the largest as 100, and is null where symmetry forbids the line. Only the main shares of the kinetic energy are given.", "The values leave out spin–orbit coupling.", "The remaining notes are on the crystal's structure and ground state.", "r²SCAN binds monovalent Cu in oxides too weakly against divalent Cu and the metal, by about 0.1 eV for each Cu atom in our test against measurement. So it makes Cu₂O unstable against CuO and Cu, though the real one is stable.", "r²SCAN puts Cu's and Ag's filled d levels too high, so such a compound's gap is typically 0.8 to 1.5 eV too narrow, and can close."], "caution": "Some of these results are doubtful; see the notes after them.", "structure": {"cell": {"a": 5.861, "b": 7.89, "c": 8.142, "alpha": 110.19, "beta": 95.1, "gamma": 93}, "sites": [["Cu", "1a", 0, 0, 0], ["Cu", "1b", 0, 0, 0.5], ["Cu", "2i", 0.1283, 0.3617, 0.0481], ["Cu", "2i", 0.143, 0.2423, 0.3368], ["Cu", "2i", 0.2193, 0.7041, 0.4013], ["W", "2i", 0.3475, 0.638, 0.7747], ["W", "2i", 0.4913, 0.072, 0.8201], ["O", "2i", 0.1341, 0.6645, 0.6025], ["O", "2i", 0.1389, 0.5415, 0.8754], ["O", "2i", 0.2493, 0.0652, 0.6696], ["O", "2i", 0.2801, 0.8215, 0.2472], ["O", "2i", 0.2921, 0.9226, 0.9488], ["O", "2i", 0.4196, 0.2871, 0.0086], ["O", "2i", 0.4342, 0.1735, 0.2867], ["O", "2i", 0.489, 0.4536, 0.658]], "relaxed_in": "r²SCAN", "starting_structure": "a calculated one from the Materials Project"}, "values": {"infrared_active_lines": 42, "strongest_line_cm-1": 792, "its_intensity_km_per_mol": 410, "total_intensity_km_per_mol": 4122, "highest_polar_longitudinal_frequency_cm-1": 933, "lines": [{"frequency_cm-1": 51, "symmetry": "Ag", "relative_intensity": null, "raman_active": true, "kinetic_energy": "W 49%, Cu 34%, O 17%"}, {"frequency_cm-1": 57, "symmetry": "Au", "relative_intensity": 1, "raman_active": false, "kinetic_energy": "Cu 69%, W 24%"}, {"frequency_cm-1": 68, "symmetry": "Ag", "relative_intensity": null, "raman_active": true, "kinetic_energy": "W 49%, Cu 40%"}, {"frequency_cm-1": 70, "symmetry": "Au", "relative_intensity": 2, "raman_active": false, "kinetic_energy": "Cu 85%"}, {"frequency_cm-1": 73, "symmetry": "Ag", "relative_intensity": null, "raman_active": true, "kinetic_energy": "Cu 62%, W 23%"}, {"frequency_cm-1": 79, "symmetry": "Au", "relative_intensity": 3, "raman_active": false, "kinetic_energy": "Cu 68%, W 23%"}, {"frequency_cm-1": 82, "symmetry": "Ag", "relative_intensity": null, "raman_active": true, "kinetic_energy": "Cu 76%"}, {"frequency_cm-1": 83, "symmetry": "Au", "relative_intensity": 1, "raman_active": false, "kinetic_energy": "Cu 87%"}, {"frequency_cm-1": 85, "symmetry": "Ag", "relative_intensity": null, "raman_active": true, "kinetic_energy": "Cu 94%"}, {"frequency_cm-1": 86, "symmetry": "Au", "relative_intensity": 4, "raman_active": false, "kinetic_energy": "Cu 88%"}, {"frequency_cm-1": 90, "symmetry": "Au", "relative_intensity": 2, "raman_active": false, "kinetic_energy": "Cu 76%, W 20%"}, {"frequency_cm-1": 92, "symmetry": "Ag", "relative_intensity": null, "raman_active": true, "kinetic_energy": "Cu 79%"}, {"frequency_cm-1": 98, "symmetry": "Ag", "relative_intensity": null, "raman_active": true, "kinetic_energy": "Cu 89%"}, {"frequency_cm-1": 99, "symmetry": "Au", "relative_intensity": 0, "raman_active": false, "kinetic_energy": "Cu 85%"}, {"frequency_cm-1": 100, "symmetry": "Ag", "relative_intensity": null, "raman_active": true, "kinetic_energy": "Cu 68%, W 26%"}, {"frequency_cm-1": 104, "symmetry": "Au", "relative_intensity": 0, "raman_active": false, "kinetic_energy": "Cu 90%"}, {"frequency_cm-1": 105, "symmetry": "Ag", "relative_intensity": null, "raman_active": true, "kinetic_energy": "Cu 49%, W 28%, O 23%"}, {"frequency_cm-1": 107, "symmetry": "Au", "relative_intensity": 1, "raman_active": false, "kinetic_energy": "Cu 67%, W 27%"}, {"frequency_cm-1": 114, "symmetry": "Au", "relative_intensity": 0, "raman_active": false, "kinetic_energy": "Cu 95%"}, {"frequency_cm-1": 115, "symmetry": "Ag", "relative_intensity": null, "raman_active": true, "kinetic_energy": "Cu 51%, W 30%, O 19%"}, {"frequency_cm-1": 119, "symmetry": "Au", "relative_intensity": 1, "raman_active": false, "kinetic_energy": "Cu 92%"}, {"frequency_cm-1": 125, "symmetry": "Ag", "relative_intensity": null, "raman_active": true, "kinetic_energy": "W 60%, Cu 22%, O 17%"}, {"frequency_cm-1": 138, "symmetry": "Au", "relative_intensity": 2, "raman_active": false, "kinetic_energy": "W 46%, Cu 27%, O 27%"}, {"frequency_cm-1": 141, "symmetry": "Au", "relative_intensity": 0, "raman_active": false, "kinetic_energy": "W 38%, Cu 33%, O 30%"}, {"frequency_cm-1": 153, "symmetry": "Ag", "relative_intensity": null, "raman_active": true, "kinetic_energy": "O 47%, W 30%, Cu 23%"}, {"frequency_cm-1": 157, "symmetry": "Au", "relative_intensity": 0, "raman_active": false, "kinetic_energy": "Cu 44%, O 36%, W 21%"}, {"frequency_cm-1": 174, "symmetry": "Ag", "relative_intensity": null, "raman_active": true, "kinetic_energy": "W 57%, O 40%"}, {"frequency_cm-1": 185, "symmetry": "Au", "relative_intensity": 3, "raman_active": false, "kinetic_energy": "O 62%, Cu 20%, W 18%"}, {"frequency_cm-1": 192, "symmetry": "Au", "relative_intensity": 1, "raman_active": false, "kinetic_energy": "O 67%, W 21%"}, {"frequency_cm-1": 192, "symmetry": "Ag", "relative_intensity": null, "raman_active": true, "kinetic_energy": "W 59%, O 34%"}, {"frequency_cm-1": 199, "symmetry": "Ag", "relative_intensity": null, "raman_active": true, "kinetic_energy": "O 82%"}, {"frequency_cm-1": 206, "symmetry": "Au", "relative_intensity": 4, "raman_active": false, "kinetic_energy": "O 54%, Cu 38%"}, {"frequency_cm-1": 211, "symmetry": "Ag", "relative_intensity": null, "raman_active": true, "kinetic_energy": "O 74%, Cu 20%"}, {"frequency_cm-1": 216, "symmetry": "Au", "relative_intensity": 1, "raman_active": false, "kinetic_energy": "Cu 49%, O 46%"}, {"frequency_cm-1": 219, "symmetry": "Au", "relative_intensity": 4, "raman_active": false, "kinetic_energy": "O 81%, Cu 15%"}, {"frequency_cm-1": 223, "symmetry": "Ag", "relative_intensity": null, "raman_active": true, "kinetic_energy": "O 50%, Cu 28%, W 22%"}, {"frequency_cm-1": 233, "symmetry": "Ag", "relative_intensity": null, "raman_active": true, "kinetic_energy": "O 90%"}, {"frequency_cm-1": 249, "symmetry": "Au", "relative_intensity": 8, "raman_active": false, "kinetic_energy": "O 57%, Cu 28%, W 16%"}, {"frequency_cm-1": 257, "symmetry": "Ag", "relative_intensity": null, "raman_active": true, "kinetic_energy": "O 66%, Cu 23%"}, {"frequency_cm-1": 262, "symmetry": "Au", "relative_intensity": 5, "raman_active": false, "kinetic_energy": "O 50%, Cu 36%"}, {"frequency_cm-1": 271, "symmetry": "Au", "relative_intensity": 2, "raman_active": false, "kinetic_energy": "O 76%, Cu 17%"}, {"frequency_cm-1": 273, "symmetry": "Ag", "relative_intensity": null, "raman_active": true, "kinetic_energy": "O 88%"}, {"frequency_cm-1": 283, "symmetry": "Au", "relative_intensity": 6, "raman_active": false, "kinetic_energy": "O 66%, Cu 19%, W 15%"}, {"frequency_cm-1": 291, "symmetry": "Ag", "relative_intensity": null, "raman_active": true, "kinetic_energy": "O 56%, Cu 25%, W 19%"}, {"frequency_cm-1": 315, "symmetry": "Au", "relative_intensity": 59, "raman_active": false, "kinetic_energy": "O 80%"}, {"frequency_cm-1": 318, "symmetry": "Au", "relative_intensity": 35, "raman_active": false, "kinetic_energy": "O 89%"}, {"frequency_cm-1": 331, "symmetry": "Au", "relative_intensity": 6, "raman_active": false, "kinetic_energy": "Cu 49%, O 40%"}, {"frequency_cm-1": 344, "symmetry": "Ag", "relative_intensity": null, "raman_active": true, "kinetic_energy": "O 93%"}, {"frequency_cm-1": 363, "symmetry": "Ag", "relative_intensity": null, "raman_active": true, "kinetic_energy": "O 79%"}, {"frequency_cm-1": 370, "symmetry": "Ag", "relative_intensity": null, "raman_active": true, "kinetic_energy": "O 79%, Cu 16%"}, {"frequency_cm-1": 370, "symmetry": "Au", "relative_intensity": 44, "raman_active": false, "kinetic_energy": "O 82%"}, {"frequency_cm-1": 376, "symmetry": "Ag", "relative_intensity": null, "raman_active": true, "kinetic_energy": "O 88%"}, {"frequency_cm-1": 383, "symmetry": "Au", "relative_intensity": 2, "raman_active": false, "kinetic_energy": "O 73%, Cu 18%"}, {"frequency_cm-1": 411, "symmetry": "Au", "relative_intensity": 19, "raman_active": false, "kinetic_energy": "O 93%"}, {"frequency_cm-1": 416, "symmetry": "Ag", "relative_intensity": null, "raman_active": true, "kinetic_energy": "O 97%"}, {"frequency_cm-1": 423, "symmetry": "Ag", "relative_intensity": null, "raman_active": true, "kinetic_energy": "O 90%"}, {"frequency_cm-1": 445, "symmetry": "Ag", "relative_intensity": null, "raman_active": true, "kinetic_energy": "O 81%"}, {"frequency_cm-1": 461, "symmetry": "Au", "relative_intensity": 0, "raman_active": false, "kinetic_energy": "O 88%"}, {"frequency_cm-1": 465, "symmetry": "Au", "relative_intensity": 55, "raman_active": false, "kinetic_energy": "O 83%"}, {"frequency_cm-1": 502, "symmetry": "Ag", "relative_intensity": null, "raman_active": true, "kinetic_energy": "O 96%"}, {"frequency_cm-1": 511, "symmetry": "Au", "relative_intensity": 80, "raman_active": false, "kinetic_energy": "O 90%"}, {"frequency_cm-1": 548, "symmetry": "Ag", "relative_intensity": null, "raman_active": true, "kinetic_energy": "O 94%", "motion": "stretches Cu–O"}, {"frequency_cm-1": 553, "symmetry": "Au", "relative_intensity": 62, "raman_active": false, "kinetic_energy": "O 92%", "motion": "stretches Cu–O and W–O"}, {"frequency_cm-1": 556, "symmetry": "Ag", "relative_intensity": null, "raman_active": true, "kinetic_energy": "O 86%", "motion": "stretches Cu–O"}, {"frequency_cm-1": 564, "symmetry": "Au", "relative_intensity": 45, "raman_active": false, "kinetic_energy": "O 88%", "motion": "stretches Cu–O"}, {"frequency_cm-1": 580, "symmetry": "Au", "relative_intensity": 92, "raman_active": false, "kinetic_energy": "O 88%", "motion": "stretches Cu–O"}, {"frequency_cm-1": 605, "symmetry": "Ag", "relative_intensity": null, "raman_active": true, "kinetic_energy": "O 97%"}, {"frequency_cm-1": 652, "symmetry": "Ag", "relative_intensity": null, "raman_active": true, "kinetic_energy": "O 91%", "motion": "stretches Cu–O and W–O"}, {"frequency_cm-1": 676, "symmetry": "Au", "relative_intensity": 21, "raman_active": false, "kinetic_energy": "O 94%", "motion": "stretches Cu–O and W–O"}, {"frequency_cm-1": 698, "symmetry": "Au", "relative_intensity": 83, "raman_active": false, "kinetic_energy": "O 94%", "motion": "stretches W–O and Cu–O"}, {"frequency_cm-1": 709, "symmetry": "Ag", "relative_intensity": null, "raman_active": true, "kinetic_energy": "O 96%", "motion": "stretches W–O and Cu–O"}, {"frequency_cm-1": 717, "symmetry": "Au", "relative_intensity": 50, "raman_active": false, "kinetic_energy": "O 95%", "motion": "stretches W–O"}, {"frequency_cm-1": 739, "symmetry": "Ag", "relative_intensity": null, "raman_active": true, "kinetic_energy": "O 95%", "motion": "stretches W–O"}, {"frequency_cm-1": 792, "symmetry": "Au", "relative_intensity": 100, "raman_active": false, "kinetic_energy": "O 93%", "motion": "stretches W–O"}, {"frequency_cm-1": 827, "symmetry": "Ag", "relative_intensity": null, "raman_active": true, "kinetic_energy": "O 94%", "motion": "stretches W–O"}, {"frequency_cm-1": 855, "symmetry": "Ag", "relative_intensity": null, "raman_active": true, "kinetic_energy": "O 93%", "motion": "stretches W–O and Cu–O"}, {"frequency_cm-1": 871, "symmetry": "Au", "relative_intensity": 96, "raman_active": false, "kinetic_energy": "O 93%", "motion": "stretches W–O and Cu–O"}, {"frequency_cm-1": 905, "symmetry": "Ag", "relative_intensity": null, "raman_active": true, "kinetic_energy": "O 95%", "motion": "stretches W–O and Cu–O"}, {"frequency_cm-1": 911, "symmetry": "Au", "relative_intensity": 64, "raman_active": false, "kinetic_energy": "O 95%", "motion": "stretches W–O and Cu–O"}, {"frequency_cm-1": 918, "symmetry": "Au", "relative_intensity": 39, "raman_active": false, "kinetic_energy": "O 95%", "motion": "stretches W–O and Cu–O"}, {"frequency_cm-1": 928, "symmetry": "Ag", "relative_intensity": null, "raman_active": true, "kinetic_energy": "O 95%", "motion": "stretches W–O and Cu–O"}]}, "ground_state": {"method": "r²SCAN", "program": "dft", "energy_above_hull_meV_per_atom": 54, "magnetic_order": "none"}, "notes_on_the_results": {"notes": ["The second strongest line, at 871 cm⁻¹, is 96% as strong as the strongest, so a small error could make them change places.", "The Born charges, as means over directions and each element's atoms, are 0.93 for Cu, 5.73 for W and −1.90 for O. A line's dipole needn't follow from the mean Born charges, since their principal values run from 0.40 to 1.54 for Cu and from −3.90 to −0.63 for O.", "The remaining notes are on the crystal's structure and ground state.", "Learned potentials relaxed some other structures of this formula and put them higher, and DFT didn't calculate them, so one may still be lower."]}, "run_times": {"this_property": ["r²SCAN DFPT Γ-point phonons, permittivity and Born charges with their ground state (28 atoms, 72 k-points, further k-points of its own for the field's response): 3.0 min on 16 vCPUs (AMD EPYC)."]}}